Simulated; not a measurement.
{"formula": "ScRu", "space_group": "Pm-3m", "property": "relaxed structure and ground state", "method": {"name": "BLYP", "program": "dft", "in_general": "The crystal is relaxed with density functional theory in a plane-wave PAW code, using BLYP, a GGA functional, with spin. DFT starts from a learned potential's guess (PET-MAD or PET-OMat) where that lies near the starting structure, and from the starting structure too where the guess goes far. A few collinear magnetic orders are tried wherever a moment survives, and the relaxation keeps the starting symmetry unless such an order lowers it. All this is at 0 K, for perfectly ordered crystals, without zero-point energy, spin–orbit coupling, a Hubbard U or long-range dispersion forces."}, "values": {"volume_Å3_per_atom": 17.17, "density_g_per_cm3": 7.06, "formation_energy_eV_per_atom": -0.648, "band_gap_eV": 0.0, "magnetic_order": "none"}, "structure": {"cell": {"a": 3.25}, "sites": [["Sc", "1a", 0, 0, 0], ["Ru", "1b", 0.5, 0.5, 0.5]], "relaxed_in": "BLYP", "starting_structure": "a measured one from the Crystallography Open Database", "before_relaxation": {"space_group": "Pm-3m", "cell": {"a": 3.203}, "sites": [["Sc", "1a", 0, 0, 0], ["Ru", "1b", 0.5, 0.5, 0.5]]}}, "measured": ["Measured at an unlisted temperature: a = 3.203 Å (Transactions of the Metallurgical Society of AIME 224, 1082, 1962; COD 1523180). The relaxed volume is 4.5% larger."], "notes_on_the_results": {"notes": ["Relaxed ScRu: space group Pm-3m, 2 atoms in the primitive cell, 17.17 Å³ per atom, 7.06 g/cm³", "Neighbours: Sc has 8 Ru at 2.81 Å and 6 Sc at 3.25 Å. Ru has 8 Sc at 2.81 Å and 6 Ru at 3.25 Å.", "Formation energy: −0.648 eV per atom, from hcp Sc (space group P6_3/mmc) and hcp Ru (space group P6_3/mmc).", "Magnetism: no moments. No lower state came from starting with parallel or opposed spins.", "Band gap (BLYP): none, so it is a metal. The density of states at the Fermi level, averaged over about 0.1 eV, is 0.87 per eV per atom."]}, "run_times": {"this_calculation": ["BLYP single point, 13 runs: from 1 s (2 atoms, 256 k-points, spin-polarised) to 23 s (4 atoms, 1,024 k-points, spin-polarised, light settings) on 4 vCPUs (Intel Xeon), summing to 77 s.", "BLYP relaxation, 2 runs (2 atoms): 6 s (2,916 k-points, 5 steps) and 9 s (6,912 k-points, 4 steps) on 4 vCPUs (Intel Xeon).", "BLYP single point with band energies (2 atoms, 1,372 k-points, bands at 204 k-points): 2 s on 4 vCPUs (Intel Xeon).", "Together these used 6.3 vCPU-minutes."]}}